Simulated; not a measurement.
{"formula": "YMg3Ag4", "space_group": "P4/mmm", "property": "relaxed structure and formation energy", "method": {"name": "r²SCAN", "program": "dft", "known_error": "On alloys and other crystals with few anions or none in our tests, it missed measured formation enthalpies by 0.05 eV per atom and volumes by 1.5% on average. Its competing phases and elements may have used any of our builds. Put on one zero, their energies agreed within 0.13 meV per atom in nine of ten, but about one magnetic run in fifty ended in another state."}, "notes": ["A learned potential took the relaxation's first steps, and DFT finished it. No distortion of lower symmetry was looked for, except any that an order of spins or orbitals brings, so the crystal may be unstable against one.", "The hull is built from a list of measured and predicted phases of these elements, in the same method. Most of those were relaxed by a learned potential and then loosely by DFT, which in a few left the potential's cell as it was.", "In our tests the cohesive energies of 22 transition metals missed by 0.4 eV per atom on average, and a compound carries its elements' errors in proportion.", "The states at the Fermi level are averaged over about 0.1 eV.", "A label such as Mg1 counts that element's sites, in the structure's order.", "The formation energy is relative to hcp Y (ferromagnetic in r²SCAN, unlike the real metal; the moments lower that metal by about 40 meV per Y atom), hcp Mg and fcc Ag.", "Our list of phases has no other structure of this formula, so none was compared."], "values": {"formation_energy_eV_per_atom": -0.214, "energy_above_hull_meV_per_atom": 38, "cohesive_energy_eV_per_atom": 2.81, "band_gap_eV": 0.0, "states_at_fermi_level_per_eV_per_atom": 0.42, "unenhanced_sommerfeld_coefficient_mJ_per_K2_per_mol_of_atoms": 0.99, "density_g_per_cm3": 6.23, "volume_Å3_per_atom": 19.77, "magnetic_order": "none", "dimensions_of_bonding": 3, "is_polar": false, "nearest_neighbours_Å": {"Mg–Ag": 2.87, "Y–Ag": 3.03}, "neighbours": {"Y": "8 Ag at 3.03 Å and 6 Mg (4 at 3.38 and 2 at 3.45 Å)", "Mg1": "8 Ag at 2.87 Å, 4 Mg at 3.38 Å and 2 Y at 3.45 Å", "Mg2": "8 Ag at 3.03 Å, 4 Y at 3.38 Å and 2 Mg at 3.45 Å", "Mg3": "8 Ag at 2.87 Å and 6 Mg (4 at 3.38 and 2 at 3.45 Å)", "Ag": "6 Mg (4 at 2.87 and 2 at 3.03 Å), 2 Y at 3.03 Å and 5 Ag (1 at 3.18 and 4 at 3.38 Å)"}, "lowest_mixture_of_other_formulas": [{"formula": "MgAg", "space_group": "Pm-3m", "share_of_atoms": 0.5, "formation_energy_eV_per_atom": -0.211, "structure_is_from": "the Materials Project"}, {"formula": "YMgAg2", "space_group": "Fm-3m", "share_of_atoms": 0.5, "formation_energy_eV_per_atom": -0.294, "structure_is_from": "the Materials Project"}], "energy_above_that_mixture_meV_per_atom": 38}, "structure": {"cell": {"a": 4.784, "c": 6.908}, "sites": [["Y", "1a", 0, 0, 0], ["Mg", "1b", 0, 0, 0.5], ["Mg", "1c", 0.5, 0.5, 0], ["Mg", "1d", 0.5, 0.5, 0.5], ["Ag", "4i", 0, 0.5, 0.2699]], "relaxed_in": "r²SCAN", "before_relaxation": {"source": "a calculated one from the Alexandria database", "space_group": "P4/mmm", "cell": {"a": 4.813, "c": 6.98}, "sites": [["Y", "1a", 0, 0, 0], ["Mg", "1b", 0, 0, 0.5], ["Mg", "1c", 0.5, 0.5, 0], ["Mg", "1d", 0.5, 0.5, 0.5], ["Ag", "4i", 0, 0.5, 0.2689]]}}, "notes_on_the_results": {"notes": ["No lower state came from starting with parallel or opposed spins."]}, "run_times": {"relaxation_and_ground_state": ["The learned potential PET-MAD, first guess at the structure, which DFT may not use (8 atoms): 14 s on 4 vCPUs (AMD EPYC).", "r²SCAN single point, 10 runs: from 6 s (8 atoms, 192 k-points, light settings) to 24 s (16 atoms, 128 k-points, spin-polarised, light settings) on 4 vCPUs (AMD EPYC), summing to 2.3 min.", "r²SCAN single point (16 atoms, 96 k-points, spin-polarised, light settings): 10 s on 16 vCPUs (AMD EPYC).", "r²SCAN relaxation (8 atoms, 256 k-points, 5 steps): 21 s on 4 vCPUs (AMD EPYC).", "r²SCAN relaxation (8 atoms, 500 k-points, 4 steps): 8 s on 16 vCPUs (AMD EPYC).", "r²SCAN single point with band energies (8 atoms, 256 k-points, bands at 149 k-points): 13 s on 4 vCPUs (AMD EPYC).", "Together these used 17 vCPU-minutes."]}}